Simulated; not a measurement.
{"fragment": "HCN", "formula": "CHN", "face": "hexagonal MoSi₂(10-11)", "about": "Part of a network of reactions for the thermal atomic layer deposition of MoSi2 on itself. The slab was cut from the crystal at rev-vdW-DF2's lattice (a = 4.612, c = 6.600 Å), and is 6.8 Å thick, with its lowest 45% of atoms held and Si outermost. In rev-vdW-DF2 it had the lowest surface energy, by only 0.7%, of 24 endings of 6 low-index faces that aren't polar, each in its smallest cell, at chemical potentials midway between those of the film's equilibria with its two neighbouring solids. In rev-vdW-DF2's tests of this slab with Cl, CO and an adatom, a finer k-mesh than the energies' moved an energy of adsorption by up to 0.02 eV (1.5%), a wider cell (where the site was the same) by 0.02 eV (1.3%), and more held layers by 0.03 eV (2.0%), where the percentages are of those energies' mean size. The solid MoSi2 of a cycle's reactions is the usual form, against which this one's static energy is +0.028 eV an atom in rev-vdW-DF2. The film is taken to be this form of the crystal, though it may grow in another, or be amorphous.", "method": "Plane-wave PAW DFT. rev-vdW-DF2 made the structures and vibrations, from starts that learned potentials proposed, and r²SCAN+rVV10, optB88-vdW and RPBE are single points on those structures. optB88-vdW is close kin to rev-vdW-DF2, so their agreement shows little, and RPBE has no dispersion, so it binds large fragments too weakly. A star marks what is adsorbed. Each fragment is alone in its cell on a clean face, where a film that grows is crowded and rough. Energies are electronic, with no zero-point energy unless they say so. The slab is Mo18Si42, with its lowest 27 atoms held, in a cell of 1.07 nm² by 22.5 Å, with a dipole correction. Its k-mesh is 2×2 shifted for structures and 3×3 for energies, which are extrapolated from a Gaussian smearing of 0.2 eV. Each energy had a search for lower electronic states. rev-vdW-DF2's also tested for a magnet, and the other methods have spin only where it found one. Free molecules and solids were relaxed in rev-vdW-DF2 too, in cells and meshes of their own, and each method has one cutoff for them and the slab. Atoms count as bonded within 1.22 times the sum of their covalent radii plus 0.1 Å, and hollows of different stacking aren't told apart. Wavenumbers are with the slab held still, so by the reduced mass the stretch of a bond to one of its atoms is too low, by up to about half where that atom is much the lighter.", "search": "The learned potential PET-MAD relaxed 40 starts, which were made by docking it at random sites. It then tried 16 changes to the lowest. Another learned potential relaxed 96 more starts. DFT relaxed 3 of the proposed structures.", "known_errors": ["Against 9 binding energies of H, O and small molecules on Ru, Rh and Ir, derived from measurements, the mean absolute error was 0.33 eV (29% of the mean size) in rev-vdW-DF2, 0.49 (43%) in r²SCAN+rVV10, 0.33 (29%) in optB88-vdW and 0.29 (25%) in RPBE. In rev-vdW-DF2, all of them were too strong. RPBE's error is mostly that of NH₃ and two alkanes, which it binds too weakly or not at all. In rev-vdW-DF2, 7 differences between them of over 0.2 eV (0.61 on average) were 25% off, and 100% had the right sign. So rev-vdW-DF2 missed our pass mark (0.2 eV and 25%, with differences under 50% off and 85% right in sign). Trends between faces are barely tested. No measured case had a halogen, a precursor or a large ligand, or was on Mo or a compound.", "A random 75 early fragments were searched again, about three times as hard and from another seed. In rev-vdW-DF2 that found a state over 0.1 eV lower (3% of a mean formation energy) in 6 of them, by at most 0.8 eV. The larger ones among them had had about 50 to 65 starts on PET-MAD, where later ones have 112."], "adsorption_energy_eV": {"reaction": "HCN(g) → HCN*", "rev-vdW-DF2": -2.09, "r²SCAN+rVV10": -2.28, "optB88-vdW": -2.04, "RPBE": -1.16, "range": "1.12 eV, 59% of their mean size (0.24 eV without RPBE)", "signs": "agree"}, "formation_energy_eV": {"reaction": "CH4(g) + NH3(g) → HCN* + 3 H2(g)", "rev-vdW-DF2": 1.12, "r²SCAN+rVV10": 1.3, "optB88-vdW": 1.06, "RPBE": 2.04, "range": "0.98 eV, 71% of their mean size (0.24 eV without RPBE)", "signs": "agree"}, "desorption": {"about": "Whole, by detailed balance with an ideal gas, assuming that every collision sticks with no barrier, on 15 sites a nm². It may react sooner. The adsorbate's atoms vibrate harmonically on a rigid slab, with imaginary modes and those under 50 cm⁻¹ raised to that, which understates the entropy of what is loosely bound.", "°C": [200, 300, 400], "rev-vdW-DF2_zero_point_change_on_adsorbing_eV": 0.11, "free_energy_of_adsorption_at_10_Pa_eV": {"rev-vdW-DF2": [-0.76, -0.49, -0.22], "r²SCAN+rVV10": [-0.95, -0.68, -0.41], "optB88-vdW": [-0.71, -0.44, -0.17], "RPBE": [0.17, 0.44, 0.71]}, "log10_rate_constant_per_s": {"rev-vdW-DF2": [-3.9, -0.2, 2.4], "r²SCAN+rVV10": [-6.0, -1.9, 1.0], "optB88-vdW": [-3.3, 0.3, 2.9], "RPBE": [6.0, 8.0, 9.4], "range": [12.0, 9.9, 8.4], "range_without_RPBE": [2.7, 2.2, 1.9]}}, "in_rev-vdW-DF2": {"bonded": "C to 1 Mo and 1 Si; N to 1 Mo and 2 Si", "bonds_to_the_slab_Å": {"C1–Si(s)": [1.86], "C1–Mo(s)": [2.28], "N3–Si(s)": [1.8, 1.88], "N3–Mo(s)": [2.23]}, "own_bonds_Å": {"C1–H2": 1.1, "C1–N3": 1.39}, "bader_charge_e": -2.16, "bader_charges_e": {"C1": -0.47, "H2": 0.07, "N3": -1.75}, "work_function_eV": {"clean": 5.07, "with_it": 4.91}, "d_band_centre_of_the_bonded_atoms_when_clean_eV": -0.28, "largest_move_of_a_slab_atom_Å": 0.5, "wavenumbers_cm-1": "331 454 486 530 645 762 1157 1221 3020", "poses_and_their_eV_above_it_on_the_structures_mesh": [["C to 1 Mo and 1 Si; N to 1 Mo and 2 Si", 0.0], ["C to 2 Si; N to 1 Mo and 2 Si", 0.42], ["C to 1 Mo and 1 Si; N to 2 Si", 0.46]], "structure_Å": "C1 0.00 0.00 0.36; H2 -0.02 0.76 1.15; N3 1.25 -0.55 0.09; Mo(s) 0.72 0.68 -1.68; Si(s) -1.51 -0.66 -0.50; Si(s) 1.71 -1.78 -1.15; Si(s) 2.84 0.46 0.15"}, "run_times": ["a search for a fragment's poses with the learned potential PET-MAD (63 atoms): 131 s on 16 vCPUs (Intel Xeon).", "relaxations with a learned potential, and not DFT (63 atoms): 16 s on one shared H100.", "rev-vdW-DF2 relaxation of a slab, 4 runs (60 to 63 atoms): 35 to 83 s each on 16 vCPUs (AMD EPYC, Intel Xeon).", "rev-vdW-DF2 single point on a slab, with a search for lower electronic states, 3 runs (60 to 63 atoms): 17 to 202 s each on 16 vCPUs (AMD EPYC).", "r²SCAN+rVV10 single point on a slab, with a search for lower electronic states, 2 runs (60 to 63 atoms): 61 to 102 s each on 16 vCPUs (AMD EPYC).", "optB88-vdW single point on a slab, with a search for lower electronic states, 2 runs (60 to 63 atoms): 22 to 101 s each on 16 vCPUs (AMD EPYC, Intel Xeon).", "RPBE single point on a slab, with a search for lower electronic states, 2 runs (60 to 63 atoms): 23 to 34 s each on 16 vCPUs (AMD EPYC, Intel Xeon).", "rev-vdW-DF2 force constants of an adsorbate by finite differences in the DFT code (63 atoms): 311 s on 16 vCPUs (AMD EPYC)."]}